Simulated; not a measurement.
{"formula": "GaCrNbO6", "space_group": "P4_2nm", "property": "magnetocrystalline anisotropy and orbital moments", "method": {"name": "r²SCAN with spin–orbit coupling, by second variation with a local stand-in for r²SCAN's exchange–correlation kernel in the spins' response", "program": "dft", "known_error": "Our tests hardly cover such a crystal, and so don't give its error."}, "notes": ["Orbital moments are means over a site's atoms, within atomic spheres, in second variation, and positive where parallel to the atom's spin.", "The finest k-mesh has 576 points, with 109 empty bands and a smearing of 0.05 eV.", "The anisotropy is for 0 K, and includes the dipolar energy. We haven't tested the orbital moments against measurements.", "An element's sites are numbered as they come in the structure.", "The remaining notes are on the crystal's structure and ground state.", "r²SCAN+U can choose the wrong magnetic order, or give one to a crystal that really has none."], "caution": "Some of these results are doubtful; see the notes after them.", "structure": {"cell": {"a": 4.561, "c": 8.978}, "sites": [["Ga", "2a", 0, 0, 0], ["Cr", "2a", 0, 0, 0.3317], ["Nb", "2a", 0, 0, 0.6619], ["O", "4c", 0.1935, 0.1935, 0.1713], ["O", "4c", 0.1969, 0.1969, 0.4977], ["O", "4c", 0.2065, 0.2065, 0.8326]], "relaxed_in": "r²SCAN+U (U = 1 eV on Cr)", "starting_structure": "a calculated one from the Alexandria database"}, "values": {"anisotropy_constant_MJ_per_m3": 0.085, "anisotropy_energy_meV_per_magnetic_atom": 0.05, "easy_axis": "c", "direction_is_clear_of_the_known_error": false, "spin_magnetisation_T": 0.25, "orbital_moments_μB": {"spins along c": {"Cr": -0.031}, "spins along a": {"Cr": -0.033}}}, "ground_state": {"method": "r²SCAN+U", "program": "dft", "energy_above_hull_meV_per_atom": 67, "magnetic_order": "ferromagnetic"}, "notes_on_the_results": {"notes": ["These values may be far off, even in sign, since it is an insulator whose Cr has 2 of one spin's d orbitals, and none of the other's, over 80% full.", "Spin–orbit coupling is added to the collinear state by second variation. In r²SCAN the spin moments within atomic spheres are Cr 1.72, O3 −0.05 μB. This calculation leaves out the U, so its moments and gap differ from the ground state's. Without spin–orbit coupling, and on a rough k-mesh, the gap is about 0.2 eV.", "The easy axis comes out as c. Spins at right angles to it, along a, cost 0.050 meV per magnetic atom more, so K = 0.085 MJ/m³, to within about 0.012 from the k-points and their smearing. K is less than semilocal functionals usually miss by in an insulator, so which direction is easier isn't settled.", "In meV per magnetic atom, the energy along a less that along c is made of +0.049 from spin–orbit coupling in second variation and +0.001 from the dipolar fields of every atom's moment, an anion's too (without a sample's shape). Half the change in each element's spin–orbit energy is Ga +0.000, Cr +0.049, Nb −0.001, O +0.001. That splits what two elements cause together equally between them, and would add up to the first part if second order were exact.", "The anisotropy field 2|K|/M would be 0.86 T and the hardness 1.31, but no field, magnetic hardness or energy product is given as a value, since K's sign isn't settled.", "The DFT code's own check of how the spins respond is poor here, so second variation may be far off a self-consistent result.", "The remaining notes are on the crystal's structure and ground state.", "In our tests on oxides of tetravalent or pentavalent Cr, so narrow a gap in r²SCAN with a U was typically a quarter of HSE06's. So it may be several times too narrow, though the only one that we could set against measurement was too wide."]}, "run_times": {"this_property": ["r²SCAN single point with force-theorem magnetic anisotropy (18 atoms, 72 k-points, spin-polarised): 92 s on 4 vCPUs (AMD EPYC).", "r²SCAN single point with force-theorem magnetic anisotropy (18 atoms, 72 k-points, 576-point k-mesh for the non-self-consistent bands, spin-polarised): 78 s on 16 vCPUs (AMD EPYC).", "pymatgen, Ewald sums of magnetic dipoles: 1 s on 4 vCPUs (AMD EPYC).", "Together these used 27 vCPU-minutes."]}}